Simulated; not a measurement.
{"material": "amorphous MgO on InAs", "family": "amorphous insulators on silicon, germanium and other cubic channels", "design": {"channel": "InAs", "host": "Mg", "guest": null, "share": 0.5, "nitrogen": 0}, "what": "band alignment of amorphous MgO and InAs(001), as the mean of 10 stacks", "method": "A stack is periodic, with two abrupt interfaces on InAs(001), and has no native oxide, interlayer, hydrogen or fixed charge. Both of the channel's faces end in In. The insulator has just enough extra anions to take the electrons of the faces' cut bonds. The insulator was melted and quenched between the faces by the learned potential PET-MAD, with every mass set to 25 u, under restraints that keep the channel whole, its back bonds free of anions, the anions apart and the film unpolarised. Then r²SCAN relaxed it for up to about eight steps at one k-point, with the channel's inner planes held, and lined up the two sides by the potentials at their atoms. The insulator's edges are medians over 6 cells of the glass alone, which PET-MAD quenched and r²SCAN relaxed. They are from PBE0 with 1/ε∞ of exact exchange, in one snapshot of PET-MAD's zero-point and 300 K vibrations. The channel's edges are HSE06's at r²SCAN's lattice, with the valence edge raised as spin–orbit coupling raises r²SCAN's. The code is our DFT code, but for the channel's lattice and spin–orbit shift and the glass's ε∞, which are VASP's. The optical permittivity is from r²SCAN in VASP.", "check_against_measurements": {"summary": "This method failed its check, against internal photoemission from one group on 12 channels and photoemission from seven groups on silicon. Between channels, a change in the insulator's conduction edge over the channel's valence edge was 0.68 eV off (root mean square), where 0.5 was allowed and predicting no change gives 0.70. A change of insulator was 0.69 eV off for electrons, against 0.64, and 0.87 for holes, against 0.92. Without silica, both were about twice as far off as predicting no change. Against internal photoemission, the conduction edges of insulators other than silica lay 0.5 eV too low on silicon, on average, and 0.5 eV too high on germanium. Barriers for holes were 0.7 eV too high on average, and Al₂O₃'s and HfO₂'s on silicon 0.9 to 2.3 eV too high. Nine of the alloy channels weren't compared, SiGe among them. The channel's gap, which the barrier for electrons subtracts, is unchecked, as are the density, the permittivity and the bonds.", "properties": {}}, "caveats": ["The potential feels no long-range field, and it sets where the ions near the interface end up, and so the interface's dipole. Melting eight pairs again in r²SCAN moved their mean barriers by up to 0.7 eV, and the standard errors leave that out.", "A stack has a gap if r²SCAN gives it over 0.3 eV at its one k-point. The others are averaged in, and the mean is unsound if they are the majority.", "By our own rule, a cell is partly crystallised if its cations' strongest Bragg peak is over half a perfect crystal's. Glassy ones have 0.15 to 0.4 of it, and some lie between.", "The hybrid's gaps of these glasses can miss those of real films by about 2 eV either way. Silica's is 9.9 eV against a measured 8.9 (Afanas'ev and Stesmans, 2000)."], "percent_of_stacks_with_a_gap": 100.0, "channel_gap_ev": 0.236, "values": {"electron_barrier_ev": 2.989, "hole_barrier_ev": 2.435, "insulator_gap_ev": 5.66, "density_g_cm3": 2.906, "optical_permittivity": 2.899}, "standard_errors_of_sampling": {"electron_barrier_ev": 0.106, "hole_barrier_ev": 0.098, "insulator_gap_ev": 0.04, "density_g_cm3": 0.02, "optical_permittivity": 0.012}, "standard_deviation_between_stacks_ev": 0.284, "with_the_glass_edges_from": {"r2scan": {"electron_barrier_ev": 2.391, "hole_barrier_ev": 0.748}, "hse06": {"electron_barrier_ev": 2.518, "hole_barrier_ev": 1.561}, "dielectric_dependent_pbe0_at_rest": {"electron_barrier_ev": 3.109, "hole_barrier_ev": 2.602}}, "partly_crystallised_but_counted_with_the_rest": {"stacks": "0 of 10", "cells_of_the_glass": "0 of 6"}, "definitions": "The barrier for holes is the channel's valence edge less the insulator's, and that for electrons is the insulator's conduction edge less the channel's. By our own rule, the glass's valence edge passes over one filled level for every 20 anions, which in oxides usually puts it 0.2 to 0.7 eV under the highest, and with nitrogen can put it further. Its conduction edge passes over up to as many empty levels that are spread over fewer than ten atoms.", "run_times": ["r²SCAN and HSE06 on the channel's crystal in our DFT code (8 atoms): 52 s on 16 vCPUs (AMD EPYC).", "melt, quench and vibrations of the glass with PET-MAD, 6 runs (132 atoms): 2,167 to 2,276 s each on 4 vCPUs (AMD EPYC).", "r²SCAN relaxation of the glass in our DFT code, 6 runs (132 atoms): 111 to 925 s each on 16 vCPUs (AMD EPYC, Intel Xeon).", "levels of the glass in our DFT code, once with HSE06 and twice with dielectric-dependent PBE0, 6 runs (132 atoms): 323 to 548 s each on 16 vCPUs (AMD EPYC).", "melt and quench of the insulator on the channel with PET-MAD, 10 runs (296 atoms): 781 to 3,601 s each on 16 vCPUs (AMD EPYC, Intel Xeon).", "r²SCAN relaxation of the stack in our DFT code, 10 runs (296 atoms): 312 to 749 s each on 16 vCPUs (AMD EPYC, Intel Xeon)."]}